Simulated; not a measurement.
{"formula": "Y5Nb2O12", "space_group": "C2/m", "property": "a calculation that gave no result", "of": {"calculation": "spin-polarised G₀W₀", "settings": {"start": "r²SCAN"}}, "method": {"name": "spin-polarised G₀W₀, for the crystal as relaxed in r²SCAN", "program": "VASP 6.6.1"}, "notes": ["The remaining notes are on the crystal's structure and ground state.", "r²SCAN can choose the wrong magnetic order, or give one to a crystal that really has none."], "caution": "The crystal's structure or ground state is in some doubt; see the notes after the results.", "structure": {"cell": {"a": 12.322, "b": 5.88, "c": 7.391, "beta": 107.58}, "sites": [["Y", "2a", 0, 0, 0], ["Y", "4i", 0.3021, 0, 0.1372], ["Y", "4i", 0.3095, 0, 0.6753], ["Nb", "4h", 0, 0.2369, 0.5], ["O", "4i", 0.0007, 0, 0.3043], ["O", "4i", 0.4993, 0, 0.6903], ["O", "8j", 0.1541, 0.2509, 0.074], ["O", "8j", 0.1652, 0.2652, 0.5846]], "relaxed_in": "r²SCAN", "starting_structure": "a calculated one from the Alexandria database"}, "ground_state": {"method": "r²SCAN", "program": "our DFT code", "energy_above_hull_meV_per_atom": 17, "magnetic_order": "antiferromagnetic"}, "notes_on_the_results": {"notes": ["In so large a cell the basis's effect is found with parallel spins, and with those r²SCAN+U left no gap.", "The remaining notes are on the crystal's structure and ground state.", "Where a spin is spread over several atoms, as here, the gap in r²SCAN was typically about half of HSE06's in our tests."]}, "run_times": {"this_calculation": ["VASP, ground state for G₀W₀, unfinished, 2 runs (19 atoms, 3 k-points): 88 s to 2.2 min each on 16 vCPUs (AMD EPYC)."]}}